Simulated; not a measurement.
{"formula": "Zr8NbBi2", "space_group": "C2/m", "property": "relaxed structure and formation energy", "method": {"name": "r²SCAN", "program": "dft", "known_error": "On alloys and other crystals with few anions or none in our tests, it missed measured formation enthalpies by 0.05 eV per atom and volumes by 1.5% on average. Its competing phases and elements may have used any of our builds. Put on one zero, their energies agreed within 0.13 meV per atom in nine of ten, but about one magnetic run in fifty ended in another state."}, "notes": ["A learned potential took the relaxation's first steps, and DFT finished it. No distortion of lower symmetry was looked for, except any that an order of spins or orbitals brings, so the crystal may be unstable against one.", "The values with spin–orbit coupling rest on a further run, with no atom moved. All the others leave it out. In our tests on four compounds of Pb, formation energies lay 0.12 eV per atom below measured enthalpies on average without the coupling, and 0.03 below with it.", "The hull is built from a list of measured and predicted phases of these elements, in the same method. Most of those were relaxed by a learned potential and then loosely by DFT, which in a few left the potential's cell as it was.", "In our tests the cohesive energies of 22 transition metals missed by 0.4 eV per atom on average, and a compound carries its elements' errors in proportion.", "Without spin–orbit coupling, which lowers free atoms of Tl, Pb, Bi and Po, the cohesive energy is too high.", "The states at the Fermi level are averaged over about 0.1 eV.", "A label such as Zr1 counts that element's sites, in the structure's order.", "The formation energy is relative to ω-Zr (lower in r²SCAN than its usual form), bcc Nb and rhombohedral Bi.", "Our list of phases has no other structure of this formula, so none was compared."], "structure": {"cell": {"a": 14.364, "b": 5.228, "c": 8.063, "beta": 123.69}, "sites": [["Zr", "4i", 0.0872, 0, 0.7353], ["Zr", "4i", 0.1703, 0, 0.4464], ["Zr", "4i", 0.3694, 0, 0.9159], ["Zr", "4i", 0.4523, 0, 0.644], ["Nb", "2a", 0, 0, 0], ["Bi", "4i", 0.2746, 0, 0.2022]], "relaxed_in": "r²SCAN", "before_relaxation": {"source": "a calculated one from the Alexandria database", "space_group": "C2/m", "cell": {"a": 14.369, "b": 5.233, "c": 8.09, "beta": 123.62}, "sites": [["Zr", "4i", 0.0861, 0, 0.7357], ["Zr", "4i", 0.1711, 0, 0.4486], ["Zr", "4i", 0.37, 0, 0.9162], ["Zr", "4i", 0.4524, 0, 0.644], ["Nb", "2a", 0, 0, 0], ["Bi", "4i", 0.2744, 0, 0.201]]}}, "values": {"formation_energy_eV_per_atom": -0.151, "energy_above_hull_meV_per_atom": 84, "cohesive_energy_eV_per_atom": 5.29, "band_gap_eV": 0.0, "states_at_fermi_level_per_eV_per_atom": 0.83, "unenhanced_sommerfeld_coefficient_mJ_per_K2_per_mol_of_atoms": 1.96, "density_g_per_cm3": 8.18, "volume_Å3_per_atom": 22.9, "magnetic_order": "none", "formation_energy_with_spin_orbit_eV_per_atom": -0.131, "band_gap_with_spin_orbit_eV": 0.0, "states_at_fermi_level_with_spin_orbit_per_eV_per_atom": 0.84, "dimensions_of_bonding": 3, "is_polar": false, "nearest_neighbours_Å": {"Zr–Nb": 3.01, "Zr–Zr": 3.01, "Zr–Bi": 3.02}, "neighbours": {"Zr1": "1 Nb at 3.01 Å, 8 Zr at 3.09 to 3.63 Å and 3 Bi (2 at 3.15 and 1 at 3.19 Å)", "Zr2": "10 Zr at 3.01 to 3.72 Å, 1 Nb at 3.03 Å and 3 Bi (1 at 3.07 and 2 at 3.61 Å)", "Zr3": "9 Zr at 3.01 to 3.72 Å, 2 Nb at 3.07 Å and 3 Bi (2 at 3.14 and 1 at 3.27 Å)", "Zr4": "8 Zr at 3.01 to 3.43 Å, 2 Bi at 3.02 and 3.39 Å and 2 Nb at 3.66 Å", "Nb": "12 Zr (8 at 3.01 to 3.07 and 4 at 3.66 Å) and 2 Bi at 3.33 Å", "Bi": "11 Zr at 3.02 to 3.61 Å and 1 Nb at 3.33 Å"}, "shortest_distances_of_other_pairs_Å": {"Bi–Bi": 3.92}, "lowest_mixture_of_other_formulas": [{"formula": "Zr3Bi", "space_group": "I-4", "share_of_atoms": 0.727, "formation_energy_eV_per_atom": -0.324, "structure_is_from": "the Materials Project"}, {"formula": "Zr", "share_of_atoms": 0.182}, {"formula": "Nb", "share_of_atoms": 0.091}], "energy_above_that_mixture_meV_per_atom": 84}, "notes_on_the_results": {"notes": ["No lower state came from starting with parallel or opposed spins."]}, "run_times": {"relaxation_and_ground_state": ["The learned potential PET-MAD, first guess at the structure, which DFT may not use (11 atoms): 16 s on 4 vCPUs (AMD EPYC).", "r²SCAN single point, 2 runs (11 atoms): 17 s (135 k-points, light settings) and 33 s (45 k-points, spin-polarised) on 4 vCPUs (AMD EPYC).", "r²SCAN single point, 20 runs (11 atoms): from 8 s to 30 s (both of those: 135 k-points, spin-polarised, light settings) on 16 vCPUs (AMD EPYC), summing to 4.3 min.", "r²SCAN relaxation (11 atoms, 147 k-points, 8 steps): 19 s on 16 vCPUs (AMD EPYC).", "r²SCAN single point with band energies (11 atoms, 192 k-points, bands at 239 k-points): 19 s on 16 vCPUs (AMD EPYC).", "r²SCAN single point with density of states (11 atoms, 72 k-points, 576-point k-mesh for the density of states): 11 s on 16 vCPUs (AMD EPYC).", "r²SCAN+SOC single point with density of states (11 atoms, 72 k-points, 576-point k-mesh for the density of states): 49 s on 16 vCPUs (AMD EPYC).", "Together these used 99 vCPU-minutes."]}}